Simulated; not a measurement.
{"formula": "Nb6MnGa", "space_group": "Pm-3", "property": "plasma frequency and Fermi velocity", "method": {"name": "r²SCAN", "program": "The DFT code and BoltzTraP2 26.3.1", "known_error": "In our tests on 28 metals, its plasma frequencies missed the measured ones by 13% in the median and were mostly too high, most of all in the magnets Fe and FeSn, at 1.7 and 2.6 times the measured."}, "notes": ["BoltzTraP2 interpolated the bands from 589 irreducible k-points. The sums over the Fermi surface are at 300 K, without spin–orbit coupling. The plasma frequency is Drude's, unscreened. All electrons are taken to have one mean free path λ, which isn't calculated. Correlations that make electrons heavier are left out.", "These are the figures of the magnetic order that is given, and can change much with that order.", "The remaining notes are on the crystal's structure and ground state.", "r²SCAN can give a metal moments that are too large, or that the real one lacks, and can choose the wrong order."], "values": {"plasma_frequency_eV": 3.16, "rms_fermi_velocity_1e5_m_per_s": 3.34, "resistivity_times_mean_free_path_1e-16_ohm_m2": 18.3, "spin_polarisation_of_current_percent": 48}, "structure": {"cell": {"a": 5.159}, "sites": [["Nb", "6f", 0.2452, 0, 0.5], ["Mn", "1a", 0, 0, 0], ["Ga", "1b", 0.5, 0.5, 0.5]], "relaxed_in": "r²SCAN", "starting_structure": "a calculated one from the Alexandria database"}, "ground_state": {"method": "r²SCAN", "program": "dft", "energy_above_hull_meV_per_atom": 0, "magnetic_order": "ferrimagnetic"}, "notes_on_the_results": {"notes": ["The mean plasma frequency is 2.72 eV for the majority spin and 1.60 eV for the minority spin, which add in squares. In these sums the two spins have 0.29 and 0.30 states per eV and atom, with root-mean-square velocities of 4.10 and 2.38 × 10⁵ m/s. With one relaxation time, the current's spin polarisation is 48%, in favour of the majority spin."]}, "run_times": {"this_property": ["r²SCAN single point with band energies, 7 runs (8 atoms, 686 k-points, spin-polarised): from 9 s (bands at 45 k-points) to 26 s (bands at 320 k-points) on 16 vCPUs (AMD EPYC), summing to 2.2 min.", "BoltzTraP2, band interpolation and Boltzmann transport, 4 runs (8 atoms): from 5 s (14 bands, 45 irreducible k-points) to 12 s (16 bands, 589 irreducible k-points) on 4 vCPUs (AMD EPYC), summing to 29 s.", "Together these used 37 vCPU-minutes."]}}